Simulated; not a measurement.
{"formula": "Sr2Ag4AuZn3", "space_group": "P-4m2", "property": "optical response and colour of a metal", "method": {"name": "r²SCAN", "program": "dft", "known_error": "In our tests on 21 metals, its reflectance near 633 nm missed the measured one by 4 percentage points in the median, but by 19 to 28 in copper, TiN and AuAl₂, and in an earlier test by 38 in VN."}, "notes": ["The spectrum is that of independent particles, without local fields or spin–orbit coupling. The free electrons' damping isn't calculated, but taken as 0.1 eV. The transitions between bands are smeared by 0.1 eV, and their lifetimes, which would smooth peaks and dips, are left out.", "A reflectance is a flat surface's at normal incidence, and the colour is that of its mirror reflection in daylight. They and ε are means over polarisations. The film is free-standing and has that mean ε, and the sunlight is AM1.5G. The sphere is far smaller than the wavelength, and a value for a range is a mean over photon energy.", "r²SCAN puts the filled d bands of Ag too high, so any transitions from them begin too low, in a true metal by some tenths of an eV.", "The lowest plasmon is taken as the first energy at which ε₁ rises through zero with an ε₂ under 2, or under 5 if that zero is sharp. The strongest peak of energy loss can lie far higher. Over 8 eV ε₁ often grazes zero, so the plasmon can be many eV wide, and another zero could have counted. Its energy hasn't been tested against measurement."], "values": {"unscreened_plasma_energy_of_free_electrons_eV": 5.53, "least_unscreened_plasma_energy_over_polarisations_eV": 4.75, "polarisation_of_plasmon_and_onset": "across c", "lowest_plasmon_eV": 8.28, "interband_onset_eV": null, "reflectance_percent": {"450 nm": 77, "550 nm": 78, "633 nm": 76, "650 nm": 75}, "permittivity_at_633_nm": {"ε1": -17, "ε2": 14}, "interband_ε2": {"0.5 eV": 53, "0.75 eV": 41, "1 eV": 39, "1.25 eV": 23, "1.5 eV": 17, "2 eV": 12, "3 eV": 2.9, "5 eV": 3.6}, "plasmonic_quality_−ε1/ε2_at_633_nm": 1.2, "colour_CIELAB": {"L*": 91, "a*": -1, "b*": 1, "C*": 1}, "sunlight_absorbed_by_an_opaque_piece_percent": 22, "daylight_through_a_10_nm_film_percent": 34, "width_of_hyperbolic_range_eV": 0.0, "absorption_of_a_small_sphere_in_water_um2_per_um3": {"400 to 700 nm": 24, "700 to 1350 nm": 3.6}, "mean_interband_ε2_from_800_to_2500_nm": 33}, "structure": {"cell": {"a": 4.608, "c": 10.414}, "sites": [["Sr", "2g", 0, 0.5, 0.2537], ["Ag", "1a", 0, 0, 0], ["Ag", "1b", 0.5, 0.5, 0], ["Ag", "2g", 0, 0.5, 0.6396], ["Au", "1c", 0.5, 0.5, 0.5], ["Zn", "1d", 0, 0, 0.5], ["Zn", "2g", 0, 0.5, 0.8834]], "relaxed_in": "r²SCAN", "starting_structure": "a calculated one from the Alexandria database"}, "ground_state": {"method": "r²SCAN", "program": "dft", "energy_above_hull_meV_per_atom": 83, "magnetic_order": "none"}, "notes_on_the_results": {"notes": ["The free electrons' plasma energy is 5.53 eV (5.9 across c and 4.8 along c). The plasmon is given for light polarised across c, where the crystal conducts best. That polarisation's ε₁ first rises through zero at 4.62 eV, but with an ε₂ of 2.8 that is too damped to count as a plasmon. With such a loss a zero counts only if its width is under a fifth of its energy, and this one's width is 2.73 eV. The lowest zero that is sharp, or has little loss, is the plasmon at 8.28 eV.", "Up to 8 eV, the mean ε₂ of the transitions between bands has a local peak of 3.9 at 5.3 eV. For light polarised across c, the ε₂ of the transitions between bands is already over 1 at 0.3 eV, the lowest energy that is looked at, so no onset is given. A clear window, in which it stays under 1 just above the plasmon, is looked for only where the plasmon lies under 5 eV.", "Between 0.5 and 5 eV, a small sphere of it in water absorbs with its most prominent peak at 3.49 eV, where its cross-section for each volume is 164 μm² per μm³ and ε is −3.4 + 2.1i for the polarisation that absorbs most. The sphere's plasmon needs ε₁ near −3.5 and a small ε₂.", "From 4.07 eV to 4.61 eV, ε₁ is negative for one polarisation and positive for another, and that is the widest of several such stretches. But to count as hyperbolic it has to be larger in size than ε₂ in both, and no such range is 0.05 eV wide. Within that stretch it comes nearest at 4.43 eV, where ε is −0.34 + 2.8i across c and 0.40 + 3.2i along c."]}, "run_times": {"this_property": ["r²SCAN single point with independent-particle optics (10 atoms, 294 k-points, 147-point k-mesh for the optics, 152 bands, k·p interpolation between the k-points): 3.0 min on 4 vCPUs (Intel Xeon)."]}}